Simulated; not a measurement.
{"formula": "Co2PdNb4Se12", "space_group": "C2/m", "property": "electric field gradients and quadrupole couplings", "method": {"name": "r²SCAN+rVV10", "program": "dft", "known_error": "In our tests on 74 crystals, 83 quadrupole couplings of various elements lay typically 10% from the measured ones, and within 25% four times in five, though small ones can be far off."}, "notes": ["The gradients are for atoms at rest. Vzz is the tensor's principal value of largest size. A coupling is the size of eQVzz/h, for the isotope's tabulated quadrupole moment Q (Stone, IAEA, INDC(NDS)-0833, 2021). A site's number counts its element's sites in the structure's order."], "caution": "Some of these results are doubtful; see the notes after them.", "structure": {"cell": {"a": 13.027, "b": 3.409, "c": 19.236, "beta": 108.44}, "sites": [["Co", "4i", 0.2287, 0, 0.2828], ["Pd", "2a", 0, 0, 0], ["Nb", "4i", 0.2579, 0, 0.5947], ["Nb", "4i", 0.3784, 0, 0.8503], ["Se", "4i", 0.0369, 0, 0.8831], ["Se", "4i", 0.1284, 0, 0.453], ["Se", "4i", 0.1926, 0, 0.0733], ["Se", "4i", 0.1868, 0, 0.7648], ["Se", "4i", 0.378, 0, 0.3902], ["Se", "4i", 0.4019, 0, 0.7193]], "relaxed_in": "r²SCAN+rVV10", "starting_structure": "a calculated one from the Materials Project"}, "values": {"sites": {"Co": {"Vzz_1e21_V_per_m2": -4.78, "asymmetry": 0.46, "isotope": "59Co", "quadrupole_coupling_size_MHz": 48.6, "highest_NQR_line_MHz": 10.2}, "Pd": {"Vzz_1e21_V_per_m2": null}, "Nb1": {"Vzz_1e21_V_per_m2": -4.98, "asymmetry": 0.63, "Vzz_axis": "along a", "isotope": "93Nb", "quadrupole_coupling_size_MHz": 38.5, "highest_NQR_line_MHz": 6.21}, "Nb2": {"Vzz_1e21_V_per_m2": 8.31, "asymmetry": 0.93, "Vzz_axis": "at 57° to its shortest bond (to Se)", "isotope": "93Nb", "quadrupole_coupling_size_MHz": 64.3, "highest_NQR_line_MHz": 9.93}, "Se1": {"Vzz_1e21_V_per_m2": 13.6, "asymmetry": 0.04}, "Se2": {"Vzz_1e21_V_per_m2": 6.81, "asymmetry": 0.64}, "Se3": {"Vzz_1e21_V_per_m2": 13.6, "asymmetry": 0.58}, "Se4": {"Vzz_1e21_V_per_m2": -17.6, "asymmetry": 0.26}, "Se5": {"Vzz_1e21_V_per_m2": 15.0, "asymmetry": 0.65}, "Se6": {"Vzz_1e21_V_per_m2": 9.4, "asymmetry": 0.8}}}, "ground_state": {"method": "r²SCAN+rVV10", "program": "dft", "energy_above_hull_meV_per_atom": 0, "magnetic_order": "none"}, "notes_on_the_results": {"notes": ["In 10²¹ V/m², Vzz comes out as +2.33 (asymmetry 0.69) at Pd. That isn't given as a value, since it's what is left of large parts that cancel, on which our codes have disagreed.", "By Löwdin's projections, Nb1's d orbitals hold 4.09 electrons, and dxy + dx²−y² − (dxz + dyz)/2 − dz² is −0.05, with z along the axis of Vzz; Nb2's d orbitals hold 4.11 electrons, and dxy + dx²−y² − (dxz + dyz)/2 − dz² is +0.19, with z along the axis of Vzz. These counts move charge from anions to cations, so they compare only between sites with like neighbours, and to about 0.03 electron. A positive imbalance makes Vzz more positive, but uneven p orbitals, which aren't counted, often outweigh it.", "At Co, Se1, Se2, Se3, Se4, Se5 and Se6, a coarser mesh of k-points may change the gradient by up to a quarter, or by 0.04 × 10²¹ V/m² where it is small.", "Where the asymmetry is near 1, Vzz's sign and axis say little.", "The remaining notes are on the crystal's structure and ground state.", "The ground state's bands, in r²SCAN+rVV10, touch or overlap only slightly, and that functional can close a real gap."]}, "run_times": {"this_property": ["r²SCAN+rVV10 single point with electric field gradients, 2 runs (19 atoms): 35 s (216 k-points) and 55 s (480 k-points) on 16 vCPUs (AMD EPYC).", "r²SCAN+rVV10 single point (19 atoms, 216 k-points): 36 s on 16 vCPUs (AMD EPYC).", "Together these used 34 vCPU-minutes."]}}